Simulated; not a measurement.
{"formula": "Cu3P2S8", "space_group": "P-3m1", "property": "magnetic moments under pressure", "method": {"name": "r²SCAN+rVV10, from cells of slightly less and more volume with the shape and atoms relaxed, at 0 K", "program": "dft", "known_error": "In our tests of r²SCAN on three strongly magnetic metals, the net moment's fall with pressure was within 12% of the measured one in two of them, but three times too small in YFe₂, and in 29 crystals whose d ln m/d ln V was 1 or more, another meta-GGA found no magnetic order in half, and typically differed by a factor of two in the rest."}, "notes": ["The remaining notes are on the crystal's structure and ground state.", "r²SCAN+rVV10 can give a metal moments that are too large, or that the real one lacks, and can choose the wrong order."], "caution": "The crystal's structure or ground state is in some doubt; see the notes after the results.", "structure": {"cell": {"a": 7.296, "c": 5.901}, "sites": [["Cu", "3e", 0.5, 0, 0], ["P", "2d", "1/3", "2/3", 0.367], ["S", "2d", "1/3", "2/3", 0.7001], ["S", "6i", 0.1855, 0.8145, 0.2136]], "relaxed_in": "r²SCAN+rVV10", "starting_structure": "a calculated one from the Open Quantum Materials Database"}, "values": {"log_moment_slope_with_log_volume": 0.0, "hydrostatic_bulk_modulus_GPa": 21.0}, "ground_state": {"method": "r²SCAN+rVV10", "program": "dft", "energy_above_hull_meV_per_atom": 64, "magnetic_order": "ferromagnetic", "kind_of_order_is_decided_in_this_method": false}, "notes_on_the_results": {"notes": ["With 2% less and more volume (steps of 0.02 in ln V), and the shape and atoms relaxed, in the same magnetic order, the pressure changes by +0.44 and −0.40 GPa, which is a bulk modulus of 21.0 GPa. Each 1% of volume changes a by 0.35% and c by 0.29%.", "The integral of the spin density's size, which is 0.26 μB per atom, changes by −0.01% when squeezed and by −0.02% when stretched, so d ln m/d ln V is 0.00. The net moment changes by +0.001 and −0.002 μB per formula unit.", "The remaining notes are on the crystal's structure and ground state.", "The crystal's relaxation moved far from the starting structure.", "The crystal's strongest bonds, judged by their lengths, formed layers before its relaxation, and now form a three-dimensional network.", "The magnetic order is undecided, since the lowest states are too close to rank with confidence.", "The gap depends on the order: in r²SCAN+rVV10 and on the same k-points, another state, with opposed spins and no net moment, has a gap of 0.27 eV.", "The ground state's bands, in r²SCAN+rVV10, touch or overlap only slightly, and that functional can close a real gap."]}, "run_times": {"this_property": ["r²SCAN+rVV10 relaxation in a fixed cell, 7 runs (13 atoms, 432 k-points, spin-polarised): from 17 s (1 step) to 35 s (5 steps) on 16 vCPUs (AMD EPYC), summing to 2.9 min."]}}